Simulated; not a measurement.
{"formula": "Ba2FeScO5", "space_group": "Cmc2_1", "property": "band gap", "method": {"name": "HSE06, without phonons or spin–orbit coupling", "program": "dft", "known_error": "In our tests on 44 magnetic insulators of 3d metals, HSE06 missed the measured gap, mostly an edge of absorption, by 0.7 eV on average, and was usually too wide."}, "notes": ["Whether the gap is direct is judged in the zone of the magnetic cell, which is twice as large as the crystal's primitive cell and folds its bands.", "Excitations within a partly filled d shell can absorb light far below this gap.", "The remaining notes are on the crystal's structure and ground state.", "r²SCAN+U can choose the wrong magnetic order, or give one to a crystal that really has none."], "values": {"band_gap_eV": 4.26, "gap_type": "indirect", "least_direct_gap_eV": 4.31, "sizes_of_the_largest_moments_within_atomic_spheres_μB": {"Fe": 3.7, "O": 0.23}}, "structure": {"cell": {"a": 3.41, "b": 15.063, "c": 10.942}, "sites": [["Ba", "4a", 0, 0.1125, 0], ["Ba", "4a", 0, 0.1338, 0.3665], ["Fe", "4a", 0, 0.4422, 0.2329], ["Sc", "4a", 0, 0.2118, 0.6563], ["O", "4a", 0, 0.0541, 0.6538], ["O", "4a", 0, 0.2891, 0.0378], ["O", "4a", 0, 0.3198, 0.2857], ["O", "4a", 0, 0.3406, 0.6777], ["O", "4a", 0, 0.499, 0.3814]], "relaxed_in": "r²SCAN+U (U = 2.5 eV on Fe)", "starting_structure": "a calculated one from the Alexandria database"}, "ground_state": {"method": "r²SCAN+U", "program": "dft", "energy_above_hull_meV_per_atom": 93, "band_gap_eV": 3.2, "magnetic_order": "antiferromagnetic"}, "notes_on_the_results": {"notes": ["The remaining notes are on the crystal's structure and ground state.", "The crystal lies 93 meV per atom above another structure of this formula, one built by analogy with a form of Ba₂YFeO₅, in space group P2_1/m."]}, "run_times": {"this_property": ["HSE06 single point with band energies (36 atoms, 12 k-points, bands at 9 k-points, spin-polarised): 2.5 min on 16 vCPUs (AMD EPYC)."]}}